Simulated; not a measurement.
{"formula": "MnAs", "space_group": "P6_3/mmc", "property": "magnetocrystalline anisotropy and orbital moments", "method": {"name": "r²SCAN with spin–orbit coupling, in the projected form, by second variation, summed by tetrahedra", "program": "dft", "known_error": "On 20 ferromagnetic metals in our tests, given their measured structures and orders, it had the measured easy direction for 16 and the anisotropy constant within a factor of two for 10, but another order can reverse its sign. r²SCAN has no unique form for spins that can tilt. On 60 random magnets with small cells, in the DFT code but with smearing, older PAW data and coarser k-meshes, the spin–orbit part in its multicollinear form, which we trust less, differed from the projected form's by a median of 21%, and had the other sign for 6. In the projected form, second variation came within 10% of self-consistent runs for 56 of the 58 of those that had both."}, "notes": ["The anisotropy is for 0 K, and includes the dipolar energy. We haven't tested the orbital moments against measurements.", "The remaining notes are on the crystal's structure and ground state.", "r²SCAN can give a metal moments that are too large, or that the real one lacks, and can choose the wrong order.", "r²SCAN's large moments on Mn made several metals' volumes over 5% too large in our tests."], "structure": {"cell": {"a": 3.748, "c": 5.707}, "sites": [["Mn", "2a", 0, 0, 0], ["As", "2c", "1/3", "2/3", 0.25]], "relaxed_in": "r²SCAN", "starting_structure": "a measured one from the Crystallography Open Database"}, "values": {"anisotropy_constant_MJ_per_m3": -0.5, "anisotropy_energy_meV_per_magnetic_atom": -0.11, "easy_plane_at_right_angles_to": "c", "direction_is_clear_of_the_k_point_error": true, "field_that_turns_it_out_of_the_plane_T": 1.0, "spin_magnetisation_T": 1.23, "orbital_moments_μB": {"spins along c": {"Mn": 0.013, "As": 0.007}, "spins along a": {"Mn": 0.022, "As": 0.007}}}, "measured": ["The measured direction of the moments is in the basal plane (quoted by Rungger and Sanvito, arXiv:cond-mat/0601574, 2006).", "The measured magnetocrystalline anisotropy constant is −1.2 MJ/m³, at 77 K, on a bulk sample (quoted by Wikberg et al., arXiv:1012.4717, 2010).", "A measured direction is that of the real order, which may not be the calculated one, and can change with temperature.", "Measured: magnetic anisotropy constant -0.575 MJ/m³ (single crystal, uniaxial K1, hard axis parallel to c, torque and magnetization measurements).", "Measured: saturation magnetisation 0.842 T (hexagonal).", "Measured: saturation magnetisation 1.09 T (0 K)."], "ground_state": {"method": "r²SCAN", "program": "dft", "energy_above_hull_meV_per_atom": 0, "magnetic_order": "ferromagnetic"}, "notes_on_the_results": {"notes": ["Spin–orbit coupling is added to the collinear state by second variation. In r²SCAN the spin moments within atomic spheres are Mn 3.73, As −0.17 μB.", "The spins lie in the plane at right angles to c. Along c they cost 0.108 meV per magnetic atom more, so K = −0.50 MJ/m³, to within about 0.04 from the k-points and how they are summed.", "In meV per magnetic atom, the energy along a less that along c is made of −0.151 from spin–orbit coupling in second variation with smearing, −0.005 from removing the smearing and +0.048 from the dipolar fields between the atoms (without a sample's shape). Half the change in each element's spin–orbit energy is Mn −0.092, As −0.059. That splits what two elements cause together equally between them, and would add up to the first part if second order were exact.", "Orbital moments are means over a site's atoms, projected on orthogonalised (Löwdin) atomic orbitals, in second variation, and positive where parallel to the atom's spin.", "As a magnet it has no easy axis, and so no magnetic hardness.", "The dipolar part is summed over the spin density of the run without spin–orbit coupling. It leaves out each atom's field on itself, taking an atom to be all the points that lie nearest to it. With touching spheres as the atoms, it would be +0.044 meV per magnetic atom, in place of +0.048.", "In its projected form, r²SCAN sees the spin density only along the direction that is being tested, so a tilt of the spins away from that direction has no exchange field.", "The finest k-mesh has 18,900 points. The directions' energies are summed on it by tetrahedra, which have no smearing but converge more slowly with the k-mesh. The density, the spin and orbital moments and the elements' shares have a Gaussian smearing of 0.1 eV. The PAW data and the cutoff, of 528 eV, are the defaults of the DFT code."]}, "run_times": {"this_property": ["r²SCAN single point (4 atoms, 700 k-points, spin-polarised): 12 s on 4 vCPUs (Intel Xeon).", "NumPy and SciPy, dipolar sum over the spin density: 2 s on 4 vCPUs (Intel Xeon).", "r²SCAN single point with force-theorem magnetic anisotropy, continued from the converged state, 2 runs (4 atoms, 700 k-points, spin-polarised): 94 s (5,600-point k-mesh for the non-self-consistent bands) and 2.7 min (18,900-point k-mesh for the non-self-consistent bands) on 4 vCPUs (Intel Xeon).", "Together these used 18 vCPU-minutes."]}}